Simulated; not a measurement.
{"formula": "Pd4Cu2B", "space_group": "C2/m", "property": "orbital make-up of the electronic states", "method": {"name": "r²SCAN, with Löwdin's projections of the states", "program": "our DFT code", "known_error": "In our tests on 61 crystals, our DFT code and VASP agreed within 0.05 eV on a centre and 1 point on a share nine times in ten, but another choice of orbitals often changes a share by 10 to 60% of itself, and typically moves a centre by 0.1 eV, or by 0.3 for an early metal's d and 0.7 for a metal's p."}, "notes": ["Our DFT code projects the states on free atoms' orbitals, made orthogonal by Löwdin's method, and our own script averages over energy, so counts and shares are approximate.", "A shell's centre is the mean energy of the middle 80% of its filled states, over all its element's atoms, and its marks are the means around their 10% and 90% points. Its count includes its share of the bonds, so a formally empty shell has one too.", "Energies are from the Fermi level, and states are counted down to −12 eV, or −17 for B 2p. A shell may have gaps between its marks, so its centre is a mean and needn't be a level. Weight in a distant band can pull a mark far out, and the centre too.", "Densities of states are of both spins, and are converged to about 5%, except beside narrow peaks and in dips. Those at the Fermi level are averaged over about 0.1 eV, so beside a steep edge they take in its tail.", "The rest of the states lies in shells that aren't named, such as most elements' outer s, or in no orbital, as between the atoms. Most metals' empty p shells aren't projected on, so their neighbours' counts and shares take in part of that weight."], "structure": {"cell": {"a": 13.92, "b": 2.925, "c": 4.803, "beta": 108.68}, "sites": [["Pd", "4i", 0.0946, 0, 0.7506], ["Pd", "4i", 0.406, 0, 0.7373], ["Cu", "4i", 0.25, 0, 0.2477], ["B", "2a", 0, 0, 0]], "relaxed_in": "r²SCAN", "starting_structure": "a calculated one from the Alexandria database"}, "values": {"filled_shells": {"Pd 4d": {"electrons_per_atom": 9.3, "centre_eV": -3.22, "lower_mark_eV": -5.6, "upper_mark_eV": -1.2}, "Cu 3d": {"electrons_per_atom": 9.8, "centre_eV": -2.26, "lower_mark_eV": -3.7, "upper_mark_eV": -1.2}, "B 2p": {"electrons_per_atom": 2.2, "centre_eV": -5.28, "lower_mark_eV": -6.7, "upper_mark_eV": -1.8}}, "states_at_the_fermi_level_per_eV_per_atom": 0.32, "mean_states_per_eV_per_atom_in_ranges_from_the_fermi_level": {"−1.5 to 0 eV": 1.07, "−0.3 to 0 eV": 0.32, "0 to 0.3 eV": 0.3, "0 to 1.5 eV": 0.29}, "shares_at_the_fermi_level_percent": {"Pd 4d": 40, "Cu 3d": 12, "B 2p": 11, "the rest": 36}, "states_at_the_fermi_level_per_eV_per_atom_of_its_element": {"Pd 4d": 0.22, "Cu 3d": 0.14, "B 2p": 0.24}}, "ground_state": {"method": "r²SCAN", "program": "our DFT code", "energy_above_hull_meV_per_atom": 62, "magnetic_order": "none"}, "notes_on_the_results": {"notes": ["Within 1.5 eV of the Fermi level the density of states, per eV and atom and averaged over about 0.1 eV, is highest (2.31) at −1.35 eV. Within 1.5 eV of the Fermi level it is lowest (0.23) at the upper end of that range."]}, "run_times": {"this_property": ["Our DFT code, r²SCAN single point with density of states (7 atoms, 1,152 k-points, 7,935-point k-mesh for the density of states): 59 s on 16 vCPUs (AMD EPYC)."]}}